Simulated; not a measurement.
{"formula": "K2UTe3", "space_group": "C2/m", "property": "orbital make-up of the electronic states", "method": {"name": "r²SCAN+rVV10, with Löwdin's projections of the states", "program": "our DFT code", "known_error": "In our tests on 61 crystals, our DFT code and VASP agreed within 0.05 eV on a centre and 1 point on a share nine times in ten, but another choice of orbitals often changes a share by 10 to 60% of itself, and typically moves a centre by 0.1 eV, or by 0.3 for an early metal's d and 0.7 for a metal's p."}, "notes": ["Our DFT code projects the states on free atoms' orbitals, made orthogonal by Löwdin's method, and our own script averages over energy, so counts and shares are approximate.", "A shell's centre is the mean energy of the middle 80% of its filled states, over all its element's atoms, and its marks are the means around their 10% and 90% points. Its count includes its share of the bonds, so a formally empty shell has one too.", "Energies are from the valence-band top, and states are counted down to −12 eV, or −17 for K 3p, U 6d, Te 5s and Te 5p. A shell may have gaps between its marks, so its centre is a mean and needn't be a level. Weight in a distant band can pull a mark far out, and the centre too.", "In reality the 5f states of U are much changed by spin–orbit coupling and by correlation, which are left out, so their figures are only a rough guide.", "The shares of the highest filled and the lowest empty state are means over any states that are degenerate with them. Those within 0.3 eV can differ, since a flatter band nearby can outweigh that state.", "The rest of the states lies in shells that aren't named, such as most elements' outer s, or in no orbital, as between the atoms. Most metals' empty p shells aren't projected on, so their neighbours' counts and shares take in part of that weight.", "The d shell of U is wide enough to take in part of the neighbours' states, so its weight in the filled states can be too high.", "These states are calculated without spin–orbit coupling, which would split Te 5p.", "The remaining notes are on the crystal's structure and ground state.", "A partly filled 5f shell has several states in r²SCAN, and a calculation can end in one that is up to 0.1 eV per atom above the lowest, with another gap and another ranking of the magnetic orders.", "The ground state's moments on uranium are the spins alone, without the orbital moments that spin–orbit coupling brings. The real moments on uranium, and their order, may be quite different, or they may vanish.", "r²SCAN+rVV10 can choose the wrong magnetic order, or give one to a crystal that really has none."], "caution": "The crystal's structure or ground state is in some doubt; see the notes after the results.", "values": {"filled_shells": {"K 3p": {"electrons_per_atom": 6.0, "centre_eV": -13.97, "lower_mark_eV": -14.1, "upper_mark_eV": -13.6}, "U 6d": {"electrons_per_atom": 2.4, "centre_eV": null, "lower_mark_eV": null, "upper_mark_eV": -1.5}, "U 5f": {"electrons_per_atom": 2.9, "centre_eV": -0.67, "lower_mark_eV": -1.6, "upper_mark_eV": 0.0}, "Te 5s": {"electrons_per_atom": 1.7, "centre_eV": -10.26, "lower_mark_eV": -10.6, "upper_mark_eV": -9.9}, "Te 5p": {"electrons_per_atom": 4.7, "centre_eV": -1.82, "lower_mark_eV": -2.9, "upper_mark_eV": -1.0}}, "shares_within_0.3_eV_of_the_valence_band_top_percent": {"U 5f": 85, "Te 5p": 9, "U 6d": 4, "Te 5s": 1, "the rest": 2}, "shares_within_0.3_eV_of_the_conduction_band_bottom_percent": {"U 5f": 63, "Te 5p": 31, "U 6d": 3, "Te 5s": 1, "the rest": 3}, "shares_of_the_highest_filled_state_percent": {"U 5f": 81, "Te 5p": 12, "U 6d": 4, "Te 5s": 1, "the rest": 2}, "shares_of_the_lowest_empty_state_percent": {"U 5f": 66, "Te 5p": 28, "U 6d": 3, "Te 5s": 1, "the rest": 3}}, "structure": {"cell": {"a": 8.021, "b": 13.855, "c": 8.497, "beta": 108.4}, "sites": [["K", "2a", 0, 0, 0], ["K", "2d", 0, 0.5, 0.5], ["K", "4g", 0, 0.346, 0], ["U", "4h", 0, 0.168, 0.5], ["Te", "4i", 0.2067, 0, 0.7125], ["Te", "8j", 0.2434, 0.1834, 0.2818]], "relaxed_in": "r²SCAN+rVV10", "starting_structure": "a measured one from the Crystallography Open Database"}, "ground_state": {"method": "r²SCAN+rVV10", "program": "our DFT code", "energy_above_hull_meV_per_atom": 0, "magnetic_order": "antiferromagnetic"}, "notes_on_the_results": {"notes": ["Part of U 6d lies far down, among the s bands, which pull its lower mark down to −10.3 eV, and can pull its centre too, which comes out at −3.11 eV, so neither is given as a value.", "The highest energy at which K 3p holds most of the states is −13.58 eV, and the next band begins 2.60 eV above that.", "The remaining notes are on the crystal's structure and ground state.", "The ground state's band edges weren't searched for again with spin–orbit coupling, so its gap with that may be too wide.", "In r²SCAN+rVV10, a gap as narrow as this crystal's is often half the real one, or less."]}, "run_times": {"this_property": ["Our DFT code, r²SCAN+rVV10 single point with density of states (24 atoms, 48 k-points, 240-point k-mesh for the density of states, spin-polarised): 6.5 min on 16 vCPUs (AMD EPYC)."]}}